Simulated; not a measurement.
{"formula": "SeI3", "space_group": "C2/m", "property": "refractive index and optical absorption", "method": {"name": "r²SCAN+rVV10 by independent particles, moved to HSE06's gap, without excitons, local fields, phonons or spin–orbit coupling", "program": "dft", "known_error": "In our tests on 54 crystals with direct gaps over 1.2 eV, it missed the refractive index measured below the gap by 3% on average, while Abbe numbers were about a quarter too high, and absorption near the edge was often only half the measured."}, "notes": ["Local fields would lower the index and the absorption most for light polarised perpendicular to its chains. If p, d or f levels of I form a band edge, spin–orbit coupling mixes them, which can brighten a weak or forbidden transition, though not one that parity forbids, and can shrink the spread between polarisations.", "The onsets share the error of HSE06's gap. In our tests on 150 semiconductors to which it gave 1 to 4 eV, HSE06 missed the measured gap by 0.3 eV on average, and was up to about 1 eV too narrow in ionic ones.", "Coordinates of k are in the reciprocal axes of the conventional cell.", "The remaining notes are on the crystal's structure and ground state.", "The gap of a halide in r²SCAN+rVV10 is typically 25 to 35% too narrow, by our tests."], "caution": "Some of these results are doubtful; see the notes after them.", "values": {"refractive_index_at_long_wavelengths": 3.02, "electronic_permittivity": 9.12, "refractive_index_at_589_nm": 4.41, "refractive_index_at_589_nm_by_polarisation": {"at 49° from a": 2.51, "at 40° from c": 4.05, "along b": 5.97}, "birefringence_at_long_wavelengths": 1.62, "birefringence_at_589_nm": 3.463, "abbe_number": null, "onset_of_direct_absorption_at_1_per_μm_eV": 2.14, "onset_above_band_gap_eV": 0.41, "onset_of_direct_absorption_at_10_per_μm_eV": 2.24, "direct_absorption_at_589_nm_per_μm": 0, "efficiency_of_an_ideal_solar_cell_0.5_μm_thick_by_direct_absorption_percent": 15.4}, "structure": {"cell": {"a": 15.546, "b": 9.288, "c": 4.525, "beta": 98.89}, "sites": [["Se", "4i", 0.0757, 0, 0.1029], ["I", "4i", 0.3093, 0, 0.4537], ["I", "8j", 0.1228, 0.2368, 0.8212]], "relaxed_in": "r²SCAN+rVV10", "starting_structure": "a calculated one from the Open Quantum Materials Database"}, "ground_state": {"method": "r²SCAN+rVV10", "program": "dft", "energy_above_hull_meV_per_atom": 0, "magnetic_order": "none"}, "notes_on_the_results": {"notes": ["Every transition is moved up by 0.46 eV, which makes the least direct gap 2.12 eV, as in HSE06. The band gap in HSE06 is 1.73 eV, and without phonons nothing is absorbed between the two.", "The transition across r²SCAN+rVV10's least direct gap, at the zone-boundary point k = (0.5, 0.5, −0.5), is weak: its Kane energy 2|p|²/m is 0.67 eV, as a mean over polarisations. The first transition at that point whose mean Kane energy is 1 eV or more lies 0.15 eV higher.", "Some polarisation reaches 1 per μm at 2.13 eV, and at 2.24 eV all of them do, a spread of 0.11 eV. The first polarisation lies at 36° from c and the last at 37° from a, 82° apart.", "Up to 9 eV, the mean ε₂, smoothed by 0.1 eV, has a peak of 20 at 2.5 eV.", "The mean index rises by 0.1433 from 656 to 486 nm, for an Abbe number of 24.0, which doesn't count, since the crystal absorbs at or near those wavelengths.", "Sunlight (AM1.5G) offers 21.6 mA/cm² above the band gap of 1.73 eV, of which a film 500 nm thick on a mirror, with no reflection at its front, absorbs 11.8 by direct transitions. With only the radiative loss of a perfect absorber with that gap, a film's efficiency would be 15.4%. With so indirect a gap a real film also absorbs with a phonon's help, as silicon does, and could be far more efficient.", "Spin–orbit coupling, which is left out, narrows the least direct gap by 0.11 eV, and may move the onsets by as much. The absorption at 589 nm could then be much stronger.", "The remaining notes are on the crystal's structure and ground state.", "The crystal's relaxation began in space group Cm with 8 atoms in the primitive cell, and ended within 0.03 Å of the higher symmetry of space group C2/m."]}, "run_times": {"this_property": ["HSE06 single point with band energies (8 atoms, 45 k-points, bands at 10 k-points): 31 s on 16 vCPUs (Intel Xeon).", "r²SCAN+rVV10 single point with independent-particle optics (8 atoms, 54 k-points, 122 bands, k·p interpolation between the k-points): 2.1 min on 4 vCPUs (Intel Xeon).", "r²SCAN+rVV10 single point with independent-particle optics (8 atoms, 54 k-points, 1 k-point for the optics, 18 empty bands): 68 s on 4 vCPUs (Intel Xeon).", "Together these used 21 vCPU-minutes."]}}